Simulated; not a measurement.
{"formula": "ScRuH3", "space_group": "Cmc2_1", "property": "relaxed structure and formation energy", "method": {"name": "r²SCAN", "program": "dft", "known_error": "On compounds other than oxides and halides in our tests, it missed measured formation enthalpies by 0.06 eV per atom and volumes by 1.6% on average. Its competing phases and elements may have used any of our builds. Put on one zero, their energies agreed within 0.13 meV per atom in nine of ten, but about one magnetic run in fifty ended in another state."}, "notes": ["A learned potential took the relaxation's first steps, and DFT finished it. No distortion of lower symmetry was looked for, except any that an order of spins or orbitals brings, so the crystal may be unstable against one.", "The hull is built from a list of measured and predicted phases of these elements, in the same method. Most of those were relaxed by a learned potential and then loosely by DFT, which in a few left the potential's cell as it was.", "In our tests the cohesive energies of 22 transition metals missed by 0.4 eV per atom on average, and a compound carries its elements' errors in proportion.", "The formation energy leaves out zero-point energy, which matters with so much hydrogen.", "A label such as H1 counts that element's sites, in the structure's order.", "The formation energy is relative to hcp Sc (ferromagnetic in r²SCAN, unlike the real metal; the moments lower that metal by about 40 meV per Sc atom), hcp Ru and H₂ molecules.", "Our list of phases has no other structure of this formula, so none was compared."], "structure": {"cell": {"a": 3.295, "b": 11.264, "c": 4.675}, "sites": [["Sc", "4a", 0, 0.1343, 0], ["Ru", "4a", 0, 0.4172, 0.0034], ["H", "4a", 0, 0.0496, 0.5834], ["H", "4a", 0, 0.3091, 0.2485], ["H", "4a", 0, 0.3094, 0.7542]], "relaxed_in": "r²SCAN", "before_relaxation": {"source": "a calculated one from the Alexandria database", "space_group": "Cmc2_1", "cell": {"a": 3.276, "b": 11.254, "c": 4.683}, "sites": [["Sc", "4a", 0, 0.1376, 0], ["Ru", "4a", 0, 0.4174, 0.0029], ["H", "4a", 0, 0.0434, 0.6021], ["H", "4a", 0, 0.3078, 0.2489], ["H", "4a", 0, 0.3078, 0.753]]}}, "values": {"formation_energy_eV_per_atom": -0.516, "energy_above_hull_meV_per_atom": 0, "cohesive_energy_eV_per_atom": 3.98, "band_gap_eV": 0.71, "gap_is_direct": false, "least_direct_gap_eV": 0.82, "density_g_per_cm3": 5.71, "volume_Å3_per_atom": 8.68, "magnetic_order": "none", "dimensions_of_bonding": 3, "is_polar": true, "nearest_neighbours_Å": {"Ru–H": 1.67, "Sc–H": 2.11}, "neighbours": {"Sc": "8 H at 2.11 to 2.29 Å, 7 Ru at 2.91 to 3.19 Å and 2 Sc at 3.30 Å", "Ru": "4 H (1 at 1.67, 1 at 1.68 and 2 at 1.73 Å), 7 Sc at 2.91 to 3.19 Å and 2 Ru at 2.99 Å", "H1": "2 Ru at 1.73 Å (144° apart) and 2 Sc at 2.11 and 2.17 Å", "H2": "1 Ru at 1.67 Å and 3 Sc (2 at 2.12 and 1 at 2.29 Å)", "H3": "1 Ru at 1.68 Å and 3 Sc (2 at 2.13 and 1 at 2.28 Å)"}, "lowest_mixture_of_other_formulas": [{"formula": "ScRuH4", "space_group": "Cmc2_1", "share_of_atoms": 0.6, "formation_energy_eV_per_atom": -0.45, "structure_is_by_analogy": true}, {"formula": "ScH2", "space_group": "Fm-3m", "share_of_atoms": 0.3, "formation_energy_eV_per_atom": -0.749, "structure_is_from": "the Materials Project"}, {"formula": "Ru", "share_of_atoms": 0.1}], "energy_above_that_mixture_meV_per_atom": -21}, "notes_on_the_results": {"notes": ["Through its 8 H, Sc shares edges with 6 Sc and 3 Ru, and corners with 2 Sc and 4 Ru. Through its 4 H, Ru shares edges with 3 Sc, and corners with 4 Sc and 2 Ru (Ru–H–Ru 144°).", "The relaxed crystal is itself among the listed phases, one from Alexandria.", "No moments survive from a start with parallel spins.", "The band gap is indirect, from a point near k = (0.11, 1, 0) to a point near k = (0.49, 0.17, 0.34). The least direct gap lies at a point near k = (0.48, 0.18, 0). Here k is in the reciprocal axes of the conventional cell.", "At its size, the gap in r²SCAN is typically 20 to 40% too narrow, by our tests, and can be under half the real one."]}, "run_times": {"relaxation_and_ground_state": ["The learned potential PET-MAD, first guess at the structure, which DFT may not use (10 atoms): 17 s on 4 vCPUs (AMD EPYC).", "r²SCAN single point, 3 runs (10 atoms): from 11 s (135 k-points, spin-polarised) to 15 s (480 k-points) on 4 vCPUs (Intel Xeon), summing to 40 s.", "r²SCAN relaxation (10 atoms, 216 k-points, 6 steps): 16 s on 4 vCPUs (Intel Xeon).", "r²SCAN single point with band energies (10 atoms, 320 k-points, bands at 237 k-points): 11 s on 16 vCPUs (Intel Xeon).", "r²SCAN single point with band energies (10 atoms, 320 k-points, bands at 21 k-points): 12 s on 4 vCPUs (Intel Xeon).", "Together these used 8.6 vCPU-minutes."]}}